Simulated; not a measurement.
{"guest": "Pt", "face": "θ-CuAl₂(001)", "about": "Pt in place of Cu, from the face inwards. That bears on whether it gathers at the face of a growing film of CuAl2, or is buried in it. The face was cut from the crystal with a = 6.04, c = 4.87 Å, with Al outermost.", "method": "Plane-wave PAW DFT in VASP 6.6.1, with its usual datasets at 450 eV. rev-vdW-DF2 made the structures, from the proposals of the learned potential PET-MAD. RPBE, BEEF-vdW and r²SCAN+rVV10 are single points on those, with all lengths scaled to each one's own lattice. The face is an ideal one, in a small cell with no other defect, and energies are electronic unless they say otherwise. The slab is Al48Cu20, 11.9 Å thick with its lowest 24 atoms held, in a cell of 0.73 nm² by 25.7 Å. Its k-mesh is 3×3 for structures and 4×4 shifted for energies, which are extrapolated from a Gaussian smearing of 0.2 eV, and have a dipole correction. The slab's runs have no spin, and each state was tested for a magnet from one start in rev-vdW-DF2. Against rev-vdW-DF2's, lengths are +1.1% in RPBE, +0.4% in BEEF-vdW, -1.1% in r²SCAN+rVV10. The guest is counted from solid Pt, and the atom that it replaces from solid Cu, which needn't be in equilibrium with this compound.", "search": "One Cu atom was replaced in each of 2 of its planes. At each site, PET-MAD relaxed 32 starts up to 1.5 Å off the site, and DFT the lowest one or two that stayed within 2.4 Å of it and left the other atoms on theirs. Any structure in which whole planes of the film had slid was set aside, even if lower, since these values are for the unfaulted film. The guest may be lower between the atoms, on top of the face, or where a neighbour has filled the site, none of which is sought here, and nor is any barrier.", "known_errors": ["Our check against measurements, mostly quoted ones, had only lone atoms in pure metals, with no halogen and only two on a lattice site. It added the interstitials' zero-point energies. For the deepest H's energy against the enthalpy of solution in the bulk, in 14 cases (H), rev-vdW-DF2 was off by a mean 0.11 eV (24% of their mean size), and by 21% in the changes between them, which met our mark. The first figure is 42% in RPBE, 52% in BEEF-vdW and 23% in r²SCAN+rVV10. For the face's state against the deepest, beside the enthalpy of segregation, in 15 cases (C, S, Si and H), rev-vdW-DF2 was off by a mean 0.29 eV (23% of their mean size), and by 56% in the changes between them, which missed our mark. The first figure is 25% in RPBE, 25% in BEEF-vdW and 30% in r²SCAN+rVV10. Those on a lattice site were off by 0.70 eV (50%) and 0.75 eV (79%), against measurements that we had marked beforehand as weak.", "In random samples, the differences between a case's states and tops moved by a mean 0.01 eV (1% of their mean size) and at most 0.10 eV, in 174 cases, with two more k-points each way in rev-vdW-DF2. Lone atoms' formation energies then moved by a mean 0.01 eV (1% of their mean size) and at most 0.14 eV, in 171 cases. The Bader charges' grid wasn't tested.", "Our DFT code, a second code with its own datasets, differed on the energies between states and tops by a mean 0.02 eV (1% of their mean size) and at most 0.14 eV, in 122 cases, and in r²SCAN+rVV10 by a mean 0.02 eV (1% of their mean size) and at most 0.15 eV, in 122 cases. It didn't repeat the formation energies.", "On lattice sites, a larger slab moved those differences in rev-vdW-DF2 by a mean 0.11 eV (13% of their mean size) and at most 0.53 eV, in 18 cases, and the formation energies by a mean 0.09 eV (5% of their mean size) and at most 0.59 eV, in 20 cases.", "Between the atoms, a larger slab moved those differences in rev-vdW-DF2 by a mean 0.08 eV (4% of their mean size) and at most 0.37 eV, in 9 cases, and the formation energies by a mean 0.05 eV (4% of their mean size) and at most 0.20 eV, in 9 cases.", "With three times the starts, on the same potential, 1 of 119 states and 1 of 15 tops were new or over 0.05 eV lower."], "sites": [{"site_under_the_outermost_atoms_Å": 1.0, "the_guest_lies": "in the site", "formation_energy_eV": {"rev-vdW-DF2": -2.03, "RPBE": -2.08, "BEEF-vdW": -1.96, "r²SCAN+rVV10": -2.2, "range": "0.24 eV, 12% of their mean size", "signs": "agree"}, "energy_over_that_at_3.5_Å_eV": {"rev-vdW-DF2": -0.21, "RPBE": -0.22, "BEEF-vdW": -0.23, "r²SCAN+rVV10": -0.3, "range": "0.09 eV, 38% of their mean size", "signs": "agree"}, "in_rev-vdW-DF2": {"move_off_the_site_Å": 0.11, "height_over_the_clean_face's_outermost_atoms_Å": -0.87, "nearest_neighbours_Å": {"Al": [2.53, 2.53, 2.53, 2.53, 2.67, 2.67, 2.67, 2.67], "Cu": [2.61]}, "bader_charge_e": -3.49, "largest_move_of_a_film_atom_Å": 0.13, "it_and_its_neighbours_Å": "Pt 0.00 0.00 -0.87; Al -2.17 -0.93 0.02; Al 0.93 -2.17 0.02; Al 2.17 0.93 0.02; Al -0.93 2.17 0.02; Cu 0.00 0.00 -3.48; Al -2.15 0.79 -2.26; Al -0.79 -2.15 -2.26; Al 0.79 2.15 -2.26; Al 2.15 -0.79 -2.26"}}, {"site_under_the_outermost_atoms_Å": 3.5, "the_guest_lies": "in the site", "formation_energy_eV": {"rev-vdW-DF2": -1.82, "RPBE": -1.86, "BEEF-vdW": -1.74, "r²SCAN+rVV10": -1.9, "range": "0.16 eV, 9% of their mean size", "signs": "agree"}, "in_rev-vdW-DF2": {"move_off_the_site_Å": 0.08, "height_over_the_clean_face's_outermost_atoms_Å": -3.39, "nearest_neighbours_Å": {"Cu": [2.55, 2.65], "Al": [2.57, 2.57, 2.57, 2.57, 2.62, 2.62, 2.62, 2.62]}, "bader_charge_e": -3.43, "largest_move_of_a_film_atom_Å": 0.24, "it_and_its_neighbours_Å": "Pt 0.00 0.00 -3.39; Cu 0.00 0.00 -5.94; Al 0.78 -2.15 -2.21; Al -2.15 -0.78 -2.21; Al -0.78 2.15 -2.21; Al 2.16 0.78 -2.22; Al -0.77 -2.14 -4.68; Al -2.14 0.77 -4.68; Al 0.77 2.14 -4.68; Al 2.14 -0.77 -4.68; Cu 0.00 0.00 -0.74"}}], "run_times": ["rev-vdW-DF2 single points on a crystal at several volumes in VASP, 3 runs (1 to 6 atoms): 353 to 532 s each on 16 vCPUs (AMD EPYC, Intel Xeon).", "RPBE single points on a crystal at several volumes in VASP, 3 runs (1 to 6 atoms): 21 to 125 s each on 16 vCPUs (AMD EPYC).", "BEEF-vdW single points on a crystal at several volumes in VASP, 3 runs (1 to 6 atoms): 333 to 625 s each on 16 vCPUs (AMD EPYC).", "r²SCAN+rVV10 single points on a crystal at several volumes in VASP, 3 runs (1 to 6 atoms): 81 to 693 s each on 16 vCPUs (AMD EPYC).", "a search with the learned potential PET-MAD, 3 runs (68 atoms): 42 to 65 s each on 16 vCPUs (AMD EPYC, Intel Xeon).", "rev-vdW-DF2 relaxation of a slab in VASP, with the learned potential PET-MAD choosing the steps, 4 runs (68 atoms): 571 to 927 s each on 16 vCPUs (AMD EPYC, Intel Xeon).", "rev-vdW-DF2 single point on a slab in VASP, with Bader's charges by critic2, 3 runs (68 atoms): 347 to 421 s each on 16 vCPUs (AMD EPYC, Intel Xeon).", "RPBE, BEEF-vdW and r²SCAN+rVV10 single points on a slab in VASP, 3 runs (68 atoms): 2,288 to 4,163 s each on 16 vCPUs (AMD EPYC, Intel Xeon).", "rev-vdW-DF2 test for spin in VASP, 3 runs (68 atoms): 1,251 to 2,000 s each on 16 vCPUs (AMD EPYC, Intel Xeon)."]}